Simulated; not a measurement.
{"step": "Ti(CH3CH(CH3)O)* → Ti* + CH3CH(CH3)O*", "face": "C49-TiSi₂(021)", "about": "Part of a network of reactions for the thermal atomic layer deposition of TiSi2 on itself. The slab was cut from the crystal at rev-vdW-DF2's lattice (a = 3.537, b = 13.585, c = 3.572 Å), and is 8.6 Å thick, with its lowest 56% of atoms held and Si outermost. In rev-vdW-DF2 it had the lowest surface energy, by only 0.1%, of 34 endings of 9 low-index faces that aren't polar, each in its smallest cell, at chemical potentials midway between those of the film's equilibria with its two neighbouring solids. In rev-vdW-DF2's tests of this slab with Cl, CO and an adatom, a finer k-mesh than the energies' moved an energy of adsorption by up to 0.010 eV (0.7%), a wider cell (where the site was the same) by 0.01 eV (0.8%), and more held layers by 0.04 eV (3.3%), where the percentages are of those energies' mean size. By rev-vdW-DF2's static energies this ending would take up more Si even at the film's Si-poor limit, so a lone fragment here binds to a face that would probably be partly covered. The solid TiSi2 of a cycle's reactions is the usual form, against which this one's static energy is -0.015 eV an atom in rev-vdW-DF2. The film is taken to be this form of the crystal, though it may grow in another, or be amorphous.", "method": "Plane-wave PAW DFT in our DFT code. rev-vdW-DF2 made the structures and vibrations, from starts that learned potentials proposed, and r²SCAN+rVV10, optB88-vdW and RPBE are single points on those structures. optB88-vdW is close kin to rev-vdW-DF2, so their agreement shows little, and RPBE has no dispersion, so it binds large fragments too weakly. A star marks what is adsorbed. Each fragment is alone in its cell on a clean face, where a film that grows is crowded and rough. Energies are electronic, with no zero-point energy unless they say so. The slab is Ti30Si60, with its lowest 50 atoms held, in a cell of 1.36 nm² by 27.5 Å, with a dipole correction. Its k-mesh is 2×2 shifted for structures and 3×3 for energies, which are extrapolated from a Gaussian smearing of 0.2 eV. Each energy had a search for lower electronic states. rev-vdW-DF2's also tested for a magnet, and the other methods have spin only where it found one. Wavenumbers are with the slab held still, so by the reduced mass the stretch of a bond to one of its atoms is too low, by up to about half where that atom is much the lighter. Reactants and products are each at their lowest found, and apart, from runs that aren't among those timed here. Atoms count as bonded within 1.22 times the sum of their covalent radii plus 0.1 Å, and hollows of different stacking aren't told apart.", "search": "The learned potential PET-MAD began 18 scans and 40 guesses with the bonds half made, and refined the lowest, which it also tried at 24 other places. Another learned potential climbed from 32 copies of the lowest tops. DFT tried 3 of the lowest paths, and a lower one may exist. Moves between sites and conformers are taken to be faster than the step. One calculator jumped between all these structures, which is the likely cause of any warning on its trajectory's energy.", "known_errors": ["Against 15 barriers of small molecules on Ru, Rh, Ir and NiAl, derived from measurements (three are those of functionals that match molecular beams, one of them RPBE), the mean absolute error was 0.41 eV (46% of the mean size) in rev-vdW-DF2, 0.50 (55%) in r²SCAN+rVV10, 0.35 (39%) in optB88-vdW and 0.16 (18%) in RPBE. On average rev-vdW-DF2 put the 7 from the gas 0.56 eV (77%) too low, the 5 splittings on the surface 0.29 eV (31%) too low and the 3 recombinations 0.28 eV (22%) too high. In rev-vdW-DF2, 29 differences between them of over 0.2 eV (0.87 on average) were 58% off, and 86% had the right sign. So rev-vdW-DF2 missed our pass mark (0.2 eV and 25%, with differences under 50% off and 85% right in sign). RPBE met it. Trends between faces are barely tested. No measured case had a halogen, a precursor or a large ligand, or was on Mo or a silicide.", "In all 26 whole reactions that were checked against tabulated enthalpies (of metal halides, carbonyls and RuO₄), all four methods put the way from the gaseous precursor to the film too far uphill, by a mean 1.6 to 1.9 eV a molecule (47% to 57% of the mean size). Their spread doesn't show this error, and how it's shared among the steps is unknown.", "A random 162 steps were searched again on PET-MAD alone, about three times as hard and from another seed. In rev-vdW-DF2 its top was over 0.1 eV lower (about 14% of a typical barrier) in 24, and that much higher in 11. Only 10 of the lower ones were converged saddles that lead to the products, and those were at most 0.5 eV lower.", "As a test of the program alone, VASP made r²SCAN+rVV10 single points on the same structures for 1099 steps of smaller fragments without spin. Its barriers differed from our DFT code's by a mean 0.004 eV (0.6% of their mean size), and by at most 0.03."], "outcome": "The top is a saddle that was converged on DFT's forces, with a negative curvature along its mode. DFT relaxations from its two sides gave the structures before and after it. Those could stop at 0.05 eV/Å, so either may be a shelf and no true minimum.", "top_above_the_reactants_eV": {"r²SCAN+rVV10": 1.67, "optB88-vdW": 1.6, "RPBE": 2.03}, "reaction_energy_eV": {"rev-vdW-DF2": 0.45, "r²SCAN+rVV10": 0.39, "optB88-vdW": 0.47, "RPBE": 0.87, "range": "0.48 eV, 88% of their mean size (0.08 eV without RPBE)", "signs": "agree"}, "rates": {"about": "By transition-state theory, at kT/h over the highest in free energy of the top and the two sides, with no tunnelling, diffusion or count of equivalent paths. Where two fragments meet, a constant is per site, and is to be multiplied by both coverages. The adsorbate's atoms vibrate harmonically on a rigid slab, with imaginary modes and those under 50 cm⁻¹ raised to that, which understates the entropy of what is loosely bound.", "°C": [200, 300, 400], "forward": {"rev-vdW-DF2_zero_point_change_to_the_top_eV": -0.04, "rev-vdW-DF2_prefactor_over_the_top_at_300_°C_per_s": "5.8e+11", "log10_rate_constant_per_s": {"rev-vdW-DF2": [-4.7, -1.8, 0.2], "r²SCAN+rVV10": [-5.6, -2.6, -0.5], "optB88-vdW": [-4.9, -2.0, 0.1], "RPBE": [-9.5, -5.8, -3.1], "range": [4.8, 4.0, 3.3], "range_without_RPBE": [0.9, 0.8, 0.7]}}, "backward": {"rev-vdW-DF2_zero_point_change_to_the_top_eV": -0.04, "rev-vdW-DF2_prefactor_over_the_top_at_300_°C_per_s": "2.9e+12", "log10_rate_constant_per_s": {"rev-vdW-DF2": [0.8, 2.9, 4.3], "r²SCAN+rVV10": [-0.8, 1.6, 3.2], "optB88-vdW": [0.9, 2.9, 4.4], "RPBE": [0.5, 2.6, 4.1], "range": [1.7, 1.3, 1.2], "range_without_RPBE": [1.7, 1.3, 1.2]}}}, "in_rev-vdW-DF2": {"apart": {"Ti(CH3CH(CH3)O)*": "Ti to 4 Si and 2 Ti", "Ti*": "Ti to 4 Si and 2 Ti", "CH3CH(CH3)O*": "O to 1 Si and 1 Ti"}, "along_the_path": {"before": {"eV_against_the_top_on_the_structures_mesh": -1.53, "parting_Ti1–O12_Å": 1.78, "bonded": "Ti to 4 Si and 2 Ti"}, "top": {"eV_against_the_top_on_the_structures_mesh": 0.0, "parting_Ti1–O12_Å": 2.71, "bonded": "Ti to 4 Si and 2 Ti; O to 1 Si and 1 Ti"}, "after": {"eV_against_the_top_on_the_structures_mesh": -0.71, "parting_Ti1–O12_Å": 3.88, "bonded": "Ti to 4 Si and 2 Ti; O to 1 Si and 2 Ti"}}, "at_the_top": {"bonds_to_the_slab_Å": {"Ti1–Si(s)": [2.48, 2.56, 2.59, 2.85], "Ti1–Ti(s)": [2.6, 2.87], "O12–Si(s)": [1.85], "O12–Ti(s)": [2.35]}, "own_bonds_Å": {"C2–C6": 1.52, "C6–C8": 1.53, "C6–O12": 1.47}, "bader_charge_e": 0.22, "bader_charges_e": {"Ti1": 1.03, "C2": 0.02, "C6": 0.44, "C8": -0.03, "O12": -1.29}, "work_function_eV": {"clean": 4.95, "with_it": 4.01}, "d_band_centre_of_the_bonded_atoms_when_clean_eV": 1.01, "largest_move_of_a_slab_atom_Å": 0.22, "wavenumbers_cm-1": "29 51 100 112 152 179 195 210 242 258 331 407 451 504 782 867 889 920 1056 1115 1138 1289 1302 1328 1359 1406 1431 1440 1483 2779 2881 2938 2952 3005 3007 3015", "structure_Å": "Ti1 0.00 0.00 0.57; C2 3.74 -1.11 3.12; H3 3.64 -1.81 3.96; H4 4.67 -1.35 2.58; H5 3.82 -0.08 3.52; C6 2.54 -1.23 2.20; H7 2.49 -2.25 1.76; C8 1.23 -0.92 2.92; H9 1.16 -1.47 3.87; H10 0.35 -1.29 2.34; H11 1.15 0.15 3.16; O12 2.64 -0.26 1.10; Si(s) -0.56 -0.35 -1.93; Ti(s) -0.73 2.21 -1.10; Ti(s) 1.95 -0.19 -1.15; Si(s) -2.43 0.23 -0.21; Si(s) 0.25 -2.29 -0.33; Si(s) 1.65 2.26 0.04; Si(s) 4.20 -0.03 0.12"}}, "doubts": ["Some of these results are doubtful; see the notes after them."], "notes_on_the_results": {"doubts": ["On a rigid slab the saddle has no imaginary mode, so its lowest one is left out of the rates."]}, "run_times": ["a search for a fragment's poses with the learned potential PET-MAD (102 atoms): 713 s on 16 vCPUs (AMD EPYC).", "a search for a step's saddles with the learned potential PET-MAD (102 atoms): 1,953 s on 16 vCPUs (AMD EPYC).", "rev-vdW-DF2 search for a saddle and its ends in our DFT code, with the learned potential PET-MAD choosing the steps, 2 runs (102 atoms): 981 to 3,214 s each on 16 vCPUs (AMD EPYC, Intel Xeon).", "rev-vdW-DF2 relaxation of a slab in our DFT code (90 atoms): 52 s on 16 vCPUs (Intel Xeon).", "rev-vdW-DF2 single point on a slab in our DFT code, with a search for lower electronic states, 3 runs (90 to 102 atoms): 22 to 606 s each on 16 vCPUs (AMD EPYC, Intel Xeon).", "r²SCAN+rVV10 single point on a slab in our DFT code, with a search for lower electronic states, 2 runs (90 to 102 atoms): 124 to 333 s each on 16 vCPUs (AMD EPYC, Intel Xeon).", "optB88-vdW single point on a slab in our DFT code, with a search for lower electronic states, 2 runs (90 to 102 atoms): 68 to 172 s each on 16 vCPUs (Intel Xeon).", "RPBE single point on a slab in our DFT code, with a search for lower electronic states, 2 runs (90 to 102 atoms): 38 to 83 s each on 16 vCPUs (AMD EPYC, Intel Xeon).", "searches for saddles and their ends with a learned potential, and not DFT (102 atoms): 28 s on one shared H100.", "rev-vdW-DF2 force constants of an adsorbate by finite differences in our DFT code, 2 runs (102 atoms): 498 to 688 s each on 16 vCPUs (AMD EPYC)."]}